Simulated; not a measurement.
{"formula": "NaCu(SO4)F", "space_group": "C2/c", "property": "Bader charges", "method": {"name": "r²SCAN+U (U = 3 eV on Cu), with Bader's analysis of the density", "program": "our DFT code", "known_error": "In our tests on over 100 crystals, our DFT code's and VASP's mean charges of an element differed by 0.01 e in the median, and by about 0.3 e at most, in perchlorates, where our DFT code's match a calculation with all the electrons."}, "notes": ["A Bader charge is not an oxidation state: in a salt it's usually smaller, and in an alloy it also counts how the atoms share the space.", "Our own script averages the atoms' charges, and gives any maximum of the density on a bond between two like atoms of a non-metal or metalloid to those atoms.", "The remaining notes are on the crystal's structure and ground state.", "In our tests on ten oxides and oxychlorides of divalent Cu, the gap in r²SCAN with a U missed measured ones by 0.4 eV on average, and was from 1.0 too narrow to 0.4 too wide.", "r²SCAN+U can choose the wrong magnetic order, or give one to a crystal that really has none."], "structure": {"cell": {"a": 6.757, "b": 8.529, "c": 6.852, "beta": 110.08}, "sites": [["Na", "4e", 0, 0.3495, 0.25], ["Cu", "4a", 0, 0, 0], ["S", "4e", 0, 0.6963, 0.25], ["O", "8f", 0.1139, 0.2009, 0.6452], ["O", "8f", 0.1511, 0.4031, 0.9063], ["F", "4e", 0, 0.0929, 0.25]], "relaxed_in": "r²SCAN+U (U = 3 eV on Cu)", "starting_structure": "a calculated one from the Materials Project"}, "values": {"mean_charges_e": {"Na": 0.91, "Cu": 1.4, "S": 4.06, "O": -1.41, "F": -0.73}, "mean_basin_volumes_Å3": {"Na": 8.6, "Cu": 9.1, "S": 3.5, "O": 14.7, "F": 12.6}}, "ground_state": {"method": "r²SCAN+U", "program": "our DFT code", "energy_above_hull_meV_per_atom": 0, "magnetic_order": "antiferromagnetic"}, "run_times": {"this_property": ["Our DFT code, r²SCAN+U single point with Bader charges (16 atoms, 245 k-points, spin-polarised): 53 s on 16 vCPUs (AMD EPYC)."]}}